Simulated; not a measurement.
{"formula": "KZn2(HPO4)(PO4)", "space_group": "P-1", "property": "spin–orbit splittings at the band edges", "method": {"name": "r²SCAN with spin–orbit coupling", "program": "dft", "known_error": "In our tests on 11 semiconductors with no atom heavier than tellurium, r²SCAN's split-off energies were typically 5% under the measured ones (in Carrier and Wei, arXiv:cond-mat/0403409), while its gaps are usually too narrow, and its spin splittings have had only one test against measurement (Sakano et al., arXiv:1205.3005)."}, "notes": ["The bands, and so the gap, were made self-consistent with spin–orbit coupling, with no atom moved.", "The crystal has an inversion, which with time reversal keeps every level twofold, so no band's spins are split.", "Coordinates of k are in the reciprocal axes of the conventional cell.", "The remaining notes are on the crystal's structure and ground state.", "The gap in r²SCAN is typically 20 to 30% too narrow, by our tests."], "structure": {"cell": {"a": 5.2, "b": 8.848, "c": 9.453, "alpha": 97.1, "beta": 101.8, "gamma": 107.02}, "sites": [["K", "2i", 0.0939, 0.3026, 0.3201], ["Zn", "2i", 0.1858, 0.8868, 0.109], ["Zn", "2i", 0.2752, 0.3843, 0.7643], ["H", "2i", 0.4645, 0.9237, 0.606], ["P", "2i", 0.3514, 0.7503, 0.3961], ["P", "2i", 0.4126, 0.2452, 0.0532], ["O", "2i", 0.0871, 0.6073, 0.3299], ["O", "2i", 0.2134, 0.2332, 0.8991], ["O", "2i", 0.2451, 0.1129, 0.1211], ["O", "2i", 0.3142, 0.7758, 0.9657], ["O", "2i", 0.3471, 0.8095, 0.5606], ["O", "2i", 0.3599, 0.8921, 0.3161], ["O", "2i", 0.3913, 0.3006, 0.5967], ["O", "2i", 0.464, 0.4067, 0.1514]], "relaxed_in": "r²SCAN", "starting_structure": "a measured one from the Crystallography Open Database"}, "values": {"r²SCAN_gap_without_the_coupling_eV": 4.7, "r²SCAN_gap_with_the_coupling_eV": 4.7, "valence_top_at": "near k = (0.33, −0.33, 0.33)", "conduction_bottom_at": "Γ", "valence_spin_splitting_meV": 0, "valence_spin_splitting_coefficient_α_eV_Å": 0, "conduction_spin_splitting_meV": 0, "conduction_spin_splitting_coefficient_α_eV_Å": 0}, "ground_state": {"method": "r²SCAN", "program": "dft", "energy_above_hull_meV_per_atom": 0, "magnetic_order": "none"}, "notes_on_the_results": {"notes": ["Without the coupling, neither edge is a threefold level that lies clear of the other bands, so no split-off energy is given."]}, "run_times": {"this_property": ["r²SCAN+SOC single point with band energies (28 atoms, 24 k-points, with a search for the band edges over many further k-points): 30 s on 16 vCPUs (AMD EPYC)."]}}